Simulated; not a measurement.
{"step": "Rh(C2H4)2(acac)* → Rh(CH3C(O)CHC(CH2)O)(C2H4)2* + H*", "covered_by": "B*, 20 in the cell, or 11.2 a nm²", "abbreviations": {"acac": "acetylacetonate, C5H7O2"}, "face": "Rh(211)", "about": "Part of a network of reactions for the thermal atomic layer deposition of Rh on itself. The slab was cut from the crystal at rev-vdW-DF2's lattice (a = 3.811 Å), and is 8.4 Å thick, with its lowest 50% of atoms held. It has (111) terraces three atoms wide, between (100) steps. In rev-vdW-DF2's tests of this slab with Cl, CO and an adatom, a finer k-mesh than the energies' moved an energy of adsorption by up to 0.02 eV (1.3%), a wider cell (where the site was the same) by 0.006 eV (0.4%), and more held layers by 0.03 eV (1.7%), where the percentages are of those energies' mean size. The clean slab has no moment in rev-vdW-DF2, but r²SCAN+rVV10 has a magnetic state that is 2 meV an atom lower, which isn't used.", "method": "Plane-wave PAW DFT in our DFT code. rev-vdW-DF2 made the structures and vibrations, from starts that learned potentials proposed, and r²SCAN+rVV10, optB88-vdW and RPBE are single points on those structures. optB88-vdW is close kin to rev-vdW-DF2, so their agreement shows little. RPBE has no dispersion, so it binds large fragments too weakly, to the slab and to each other. A star marks what is adsorbed. Energies are electronic, with no zero-point energy unless they say so. PET-MAD ran with D3 dispersion. The slab is Rh120, with its lowest 60 atoms held, in a cell of 1.78 nm² by 27.5 Å, with a dipole correction. Its k-mesh is 2×2 shifted for structures and 2×2 shifted for energies, which are extrapolated from a Gaussian smearing of 0.2 eV. Each energy had a search for lower electronic states. rev-vdW-DF2's also tested for a magnet, and the other methods have spin only where it found one. In a bond or a structure the slab's atoms are marked (s) and the layer's (l), and z is from the slab's highest atom under the layer alone. Atoms count as bonded within 1.22 times the sum of their covalent radii plus 0.1 Å, and hollows of different stacking aren't told apart. Wavenumbers are with the slab held still, so by the reduced mass the stretch of a bond to one of its atoms is too low, by up to about half where that atom is much the lighter. The layer is held still too, so the stretch of a heavy atom's bond to one of its light atoms can be several times too low. The layer serves as the surface. Its atoms stay near their places in the lowest arrangement found in which all touch the slab, and none of the slab's moves by over about 1.8 Å. Each energy is taken against that layer alone. Whatever the equation names is added to the whole layer. Whether such a layer would form, or last at a process's temperature, isn't tested here. Each reactant and product is at its lowest found, in a cell of its own with the whole layer.", "the_layer_alone_in_rev-vdW-DF2": {"copies_by_their_bonds": {"B to 5 Rh": 11, "B to 6 Rh": 6, "B to 7 Rh": 2, "B to 3 Rh": 1}, "contacts_of_bonding_length_between_copies": {"B–B": 2}, "copies_under_a_slab_atom": 9, "it_rebuilds_the_face": "It moves atoms of the slab by up to about 1.6 Å."}, "search": "The learned potential PET-MAD began 18 scans and 40 guesses with the bonds half made, and refined the lowest. DFT tried 3 of its lowest paths, and a lower one may exist. Moves between sites are taken to be faster than the step.", "known_errors": ["Against 15 barriers of small molecules on Ru, Rh, Ir and NiAl, derived from measurements (three are those of functionals that match molecular beams, one of them RPBE), the mean absolute error was 0.41 eV (46% of the mean size) in rev-vdW-DF2, 0.50 (55%) in r²SCAN+rVV10, 0.35 (39%) in optB88-vdW and 0.16 (18%) in RPBE. On average rev-vdW-DF2 put the 7 from the gas 0.56 eV (77%) too low, the 5 splittings on the surface 0.29 eV (31%) too low and the 3 recombinations 0.28 eV (22%) too high. In rev-vdW-DF2, 29 differences between them of over 0.2 eV (0.87 on average) were 58% off, and 86% had the right sign. So rev-vdW-DF2 missed our pass mark (0.2 eV and 25%, with differences under 50% off and 85% right in sign). RPBE met it. Trends between faces are barely tested. No measured case had a halogen, a precursor or a large ligand, or was on Mo or a silicide.", "In all 26 whole reactions that were checked against tabulated enthalpies (of metal halides, carbonyls and RuO₄), all four methods put the way from the gaseous precursor to the film too far uphill, by a mean 1.6 to 1.9 eV a molecule (47% to 57% of the mean size). Their spread doesn't show this error, and how it's shared among the steps is unknown.", "That check is of clean faces. Among spectators only two values were checked, water's binding among O on Ru and CO's barrier to burning among O on Rh (with 0.44 of a layer, against the measured 0.5), and the mean absolute error was 0.18 eV (20% of the mean size) in rev-vdW-DF2, 0.33 (37%) in r²SCAN+rVV10, 0.18 (21%) in optB88-vdW and 0.27 (30%) in RPBE. These are too few for a pass.", "A lower arrangement may exist. A fragment that is no step's reactant has seldom had such a start.", "Of 161 random states and tops on covered faces, a search twice as long from another seed found one lower by over 0.1 eV for 29 (18%), by 1.12 eV at most, and only a higher one for 25. It found one for 1 of the 2 that had none.", "In 14 random cases with no spin in the narrower cells, VASP's r²SCAN+rVV10 gave the saddles' heights over their two ends within 0.008 eV of this program's on average (1.0% of their mean size), and 0.04 eV at worst."], "outcome": "The top is a saddle that was converged on DFT's forces, with a negative curvature along its mode. DFT relaxations from its two sides gave the structures before and after it. Those could stop at 0.05 eV/Å, so either may be a shelf and no true minimum.", "top_above_the_reactants_eV": {"covered": {"rev-vdW-DF2": 0.67, "r²SCAN+rVV10": 0.64, "optB88-vdW": 0.79, "RPBE": 0.82, "range": "0.18 eV, 25% of their mean size (0.15 eV without RPBE)"}, "clean": {"rev-vdW-DF2": 0.34, "r²SCAN+rVV10": 0.31, "optB88-vdW": 0.42, "RPBE": 0.48}}, "top_above_the_free_molecule_eV": {"covered": {"rev-vdW-DF2": -2.07, "r²SCAN+rVV10": -2.65, "optB88-vdW": -2.02, "RPBE": 0.92, "range": "3.57 eV, 186% of their mean size (0.63 eV without RPBE)", "signs": "differ, but only by RPBE's"}, "clean": {"rev-vdW-DF2": -2.42, "r²SCAN+rVV10": -3.07, "optB88-vdW": -2.34, "RPBE": 0.44}}, "rise_of_the_top_from_the_clean_face_eV": {"rev-vdW-DF2": 0.35, "r²SCAN+rVV10": 0.42, "optB88-vdW": 0.32, "RPBE": 0.48, "range": "0.16 eV, 41% of their mean size (0.10 eV without RPBE)", "signs": "agree"}, "rates": {"about": "By transition-state theory, at kT/h over the highest in free energy of the top and the two sides, with no tunnelling, diffusion or count of equivalent paths. Where two fragments meet, a constant is per site, and is to be multiplied by both coverages. The adsorbate's atoms vibrate harmonically on a rigid slab, with imaginary modes and those under 50 cm⁻¹ raised to that, which understates the entropy of what is loosely bound. They leave out the layer's own vibrations and the entropy of its arrangements. The products apart have no energy here, so no rise to them is counted.", "°C": [200, 300, 400], "forward": {"rev-vdW-DF2_zero_point_change_to_the_top_eV": -0.15, "rev-vdW-DF2_prefactor_over_the_top_at_300_°C_per_s": "6.6e+12", "log10_rate_constant_per_s": {"rev-vdW-DF2": [7.3, 8.3, 9.0], "r²SCAN+rVV10": [7.5, 8.5, 9.2], "optB88-vdW": [6.0, 7.2, 8.1], "RPBE": [5.6, 6.9, 7.8], "range": [1.9, 1.6, 1.4], "range_without_RPBE": [1.5, 1.3, 1.1]}}, "from_the_gas": {"about": "Of an ideal gas that is trapped at every collision, and then either leaves or takes this step, on 15 sites a nm².", "collisions_per_site_and_s_at_10_Pa": [5000.0, 4600.0, 4200.0], "log10_chance_per_collision": {"rev-vdW-DF2": [0.0, 0.0, 0.0], "r²SCAN+rVV10": [0.0, 0.0, 0.0], "optB88-vdW": [0.0, 0.0, 0.0], "RPBE": [-16.0, -14.5, -13.3], "range": [16.0, 14.5, 13.3], "range_without_RPBE": [0.0, 0.0, 0.0]}}}, "in_rev-vdW-DF2": {"apart": {"Rh(C2H4)2(acac)*": "Rh to 1 Rh; C to 1 Rh (×3); O to 1 Rh (×2)"}, "along_the_path": {"before": {"eV_against_the_top_on_the_structures_mesh": -0.66, "parting_C14–H15_Å": 1.1, "bonded": "Rh to 1 Rh; C to 1 Rh (×3); O to 1 Rh (×2)"}, "top": {"eV_against_the_top_on_the_structures_mesh": 0.0, "parting_C14–H15_Å": 1.48, "bonded": "Rh to 1 Rh; C to 1 Rh (×4); H to 1 Rh; O to 1 Rh (×2)"}, "after": {"eV_against_the_top_on_the_structures_mesh": -0.68, "parting_C14–H15_Å": 2.47, "bonded": "Rh to 1 Rh; C to 1 Rh (×3); H to 3 Rh; O to 1 Rh (×2)"}}, "at_the_top": {"bonds_to_the_slab_Å": {"Rh1–Rh(s)": [2.9], "C14–Rh(s)": [2.24], "H15–Rh(s)": [1.73], "C18–Rh(s)": [2.32], "O19–Rh(s)": [2.17], "C20–Rh(s)": [2.17], "C22–Rh(s)": [2.23], "O27–Rh(s)": [2.2]}, "own_bonds_Å": {"Rh1–C2": 2.13, "Rh1–C5": 2.12, "C2–C5": 1.4, "Rh1–C8": 2.12, "Rh1–C11": 2.14, "C8–C11": 1.4, "C14–C18": 1.47, "Rh1–O19": 2.11, "C18–O19": 1.35, "C18–C20": 1.46, "C20–C22": 1.43, "C22–C23": 1.51, "Rh1–O27": 2.08, "C22–O27": 1.36}, "bader_charge_e": -0.29, "bader_charges_e": {"Rh1": 0.65, "C2": -0.11, "C5": -0.07, "C8": -0.07, "C11": -0.09, "C14": -0.09, "C18": 0.57, "O19": -1.04, "C20": -0.1, "C22": 0.53, "C23": 0.04, "O27": -1.03}, "work_function_eV": {"the_layer_alone": 5.22, "with_it": 4.35}, "wavenumbers_cm-1": "945i 42 68 75 84 87 102 127 144 166 181 211 230 239 252 277 292 309 348 381 390 393 406 413 431 462 486 507 547 599 653 690 722 798 802 810 845 857 886 902 919 940 961 968 987 992 1003 1030 1061 1111 1180 1185 1203 1216 1222 1267 1273 1349 1398 1403 1407 1414 1415 1432 1477 1489 1585 2919 2982 2984 2985 2986 3021 3025 3031 3045 3070 3077 3079 3106 3112", "structure_Å": "Rh1 0.00 0.00 1.68; C2 -2.11 0.31 1.69; H3 -2.53 -0.06 0.74; H4 -2.39 1.34 1.94; C5 -1.76 -0.62 2.68; H6 -1.77 -0.34 3.74; H7 -1.87 -1.68 2.48; C8 0.39 1.20 3.38; H9 1.35 0.88 3.78; H10 -0.43 1.19 4.10; C11 0.33 2.03 2.25; H12 -0.53 2.68 2.07; H13 1.25 2.36 1.77; C14 0.15 -4.22 0.85; H15 0.58 -5.18 -0.19; H16 -0.94 -4.31 0.89; H17 0.67 -4.87 1.56; C18 0.65 -2.84 0.83; O19 -0.23 -1.84 0.67; C20 2.02 -2.58 1.29; H21 2.52 -3.45 1.72; C22 2.67 -1.32 1.49; C23 3.95 -1.28 2.29; H24 4.52 -2.22 2.20; H25 3.70 -1.10 3.35; H26 4.58 -0.45 1.94; O27 2.06 -0.11 1.44; Rh(s) -0.50 1.43 -0.79; Rh(s) 0.79 -3.84 -1.26; Rh(s) 0.20 -1.16 -1.34; Rh(s) 2.97 -2.06 -0.59; Rh(s) 2.38 0.67 -0.59"}}, "notes": ["Rh(C2H4)2(acac)* is bound differently on the clean face (Rh to 2 Rh; C to 1 Rh (×3); H to 1 Rh; O to 1 Rh (×2)), so the two faces' values are of unlike states.", "Rh(C2H4)2(acac)* is taken as it lands from the gas, with no full bond from its Rh to the slab. A form with one may be much lower, and may be the one in which it lands on another face.", "The two faces' tops are bound in unlike ways, so their difference includes a change of path."], "run_times": ["a search for a fragment's layers with the learned potential PET-MAD (162 atoms): 10,032 s on 16 vCPUs (AMD EPYC).", "anneals by molecular dynamics, and relaxations with a learned potential, and not DFT (140 atoms): 76 s on one shared H100.", "relaxations with a learned potential, and not DFT (140 atoms): 1 s on one shared H100.", "rev-vdW-DF2 relaxation of a slab in our DFT code, 4 runs (140 atoms): 194 to 329 s each on 16 vCPUs (AMD EPYC).", "rev-vdW-DF2 single point on a slab in our DFT code, with a search for lower electronic states, 4 runs (140 to 167 atoms): 91 to 1,140 s each on 16 vCPUs (AMD EPYC, Intel Xeon).", "a search for a fragment's poses with the learned potential PET-MAD (167 atoms): 3,145 s on 16 vCPUs (AMD EPYC).", "a search for a step's saddles with the learned potential PET-MAD (167 atoms): 1,518 s on 16 vCPUs (Intel Xeon).", "rev-vdW-DF2 search for a saddle and its ends in our DFT code, with the learned potential PET-MAD choosing the steps (167 atoms): 4,552 s on 16 vCPUs (Intel Xeon).", "r²SCAN+rVV10 single point on a slab in our DFT code, with a search for lower electronic states, 2 runs (140 to 167 atoms): 618 to 670 s each on 16 vCPUs (Intel Xeon).", "optB88-vdW single point on a slab in our DFT code, with a search for lower electronic states, 2 runs (140 to 167 atoms): 362 to 731 s each on 16 vCPUs (Intel Xeon).", "RPBE single point on a slab in our DFT code, with a search for lower electronic states, 2 runs (140 to 167 atoms): 81 to 146 s each on 16 vCPUs (AMD EPYC, Intel Xeon).", "rev-vdW-DF2 force constants of an adsorbate by finite differences in our DFT code, 5 runs (167 atoms): 1,913 to 5,009 s each on 16 vCPUs (AMD EPYC, Intel Xeon)."]}